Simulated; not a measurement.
{"formula": "LiP", "space_group": "P2_12_12_1", "property": "effective masses", "method": {"name": "r²SCAN without spin–orbit coupling or phonons, as the bare bands' conductivity masses, averaged over each edge's carriers at 300 K", "program": "The DFT code and BoltzTraP2 26.3.1", "known_error": "In our tests against HSE06 with spin–orbit coupling, r²SCAN's mean masses were 8% off for the electrons of 12 semiconductors and 13% off for the holes of nine, which were mostly too light."}, "notes": ["A carrier's mass is the harmonic mean over directions.", "The distance to the next band is the least at one k-point, among the states within 0.1 eV of the edge.", "Coordinates of k are in the reciprocal axes of the conventional cell.", "The remaining notes are on the crystal's structure and ground state.", "The gap in r²SCAN is typically 20 to 30% too narrow, by our tests."], "values": {"electron_mass_mₑ": 0.72, "electron_masses_by_direction_mₑ": {"along a": 0.51, "along b": 0.72, "along c": 1.2}, "electron_density_of_states_mass_mₑ": 1.2, "effective_density_of_conduction_states_at_300_K_per_cm3": 3.1e+19, "conduction_bottom_at": "near k = (0.08, 0, 0)", "distance_to_the_next_conduction_band_eV": 0.08, "hole_mass_mₑ": 0.58, "hole_masses_by_direction_mₑ": {"along b": 0.37, "along c": 0.73, "along a": 0.86}, "hole_density_of_states_mass_mₑ": 0.91, "effective_density_of_valence_states_at_300_K_per_cm3": 2.2e+19, "valence_top_at": "near k = (0, 0.29, 0)", "distance_to_the_next_valence_band_eV": 0.67}, "structure": {"cell": {"a": 4.915, "b": 5.63, "c": 9.258}, "sites": [["Li", "4a", 0.1307, 0.1036, 0.0658], ["Li", "4a", 0.1569, 0.2178, 0.7539], ["P", "4a", 0.1199, 0.1637, 0.3672], ["P", "4a", 0.1369, 0.5376, 0.9519]], "relaxed_in": "r²SCAN", "starting_structure": "a calculated one from the Alexandria database"}, "ground_state": {"method": "r²SCAN", "program": "dft", "energy_above_hull_meV_per_atom": 7, "magnetic_order": "none"}, "notes_on_the_results": {"notes": ["The remaining notes are on the crystal's structure and ground state.", "The crystal lies 7 meV per atom above another structure of this formula, a measured one (COD 9015447) in space group P2_1/c."]}, "run_times": {"this_property": ["r²SCAN single point with band energies, 2 runs (16 atoms, 36 k-points): 9 s (bands at 1 k-point) and 18 s (bands at 50 k-points) on 4 vCPUs (Intel Xeon).", "r²SCAN single point with band energies, 5 runs (16 atoms, 36 k-points): from 12 s (bands at 246 k-points) to 26 s (bands at 320 k-points) on 16 vCPUs (Intel Xeon), summing to 81 s.", "BoltzTraP2, band interpolation and Boltzmann transport (16 atoms, 5 bands, 724 irreducible k-points): 23 s on 4 vCPUs (AMD EPYC).", "Together these used 25 vCPU-minutes."]}}